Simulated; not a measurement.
{"formula": "BiMoO4Cl", "space_group": "C2/m", "property": "effective masses", "method": {"name": "r²SCAN without spin–orbit coupling or phonons, as the bare bands' conductivity masses, averaged over each edge's carriers at 300 K", "program": "The DFT code and BoltzTraP2 26.3.1"}, "notes": ["A carrier's mass is the harmonic mean over directions.", "The distance to the next band is the least at one k-point, among the states within 0.1 eV of the edge.", "Spin–orbit coupling on its heavy atoms can change the masses markedly.", "Coordinates of k are in the reciprocal axes of the conventional cell.", "The remaining notes are on the crystal's structure and ground state.", "With spin–orbit coupling a gap in r²SCAN is usually too narrow, so it needn't be nearer the real one than the gap without."], "caution": "Some of these results are doubtful; see the notes after them.", "values": {"electron_mass_mₑ": 1.7, "electron_masses_by_direction_mₑ": {"at 9° from c": 1.1, "along b": 1.4, "at 9° from the normal to the bc plane": 6.2}, "electron_density_of_states_mass_mₑ": 2.3, "effective_density_of_conduction_states_at_300_K_per_cm3": 8.5e+19, "conduction_bottom_at": "zone-boundary point k = (1, 0, 0)", "distance_to_the_next_conduction_band_eV": 0.33, "hole_mass_mₑ": 3.5, "hole_masses_by_direction_mₑ": {"at 14° from the normal to the bc plane": 2.5, "along b": 3.4, "at 14° from c": 6.4}, "hole_density_of_states_mass_mₑ": 4.4, "effective_density_of_valence_states_at_300_K_per_cm3": 2.3e+20, "valence_top_at": "Γ", "distance_to_the_next_valence_band_eV": 0.1}, "structure": {"cell": {"a": 10.488, "b": 7.433, "c": 7.096, "beta": 107.79}, "sites": [["Bi", "4i", 0.2163, 0, 0.1395], ["Mo", "4i", 0.3632, 0, 0.7303], ["O", "4i", 0.3026, 0, 0.469], ["O", "4i", 0.4624, 0, 0.1952], ["O", "8j", 0.1988, 0.3104, 0.1722], ["Cl", "4i", 0.0049, 0, 0.7581]], "relaxed_in": "r²SCAN", "starting_structure": "a calculated one from the Alexandria database"}, "ground_state": {"method": "r²SCAN", "program": "dft", "energy_above_hull_meV_per_atom": 8, "magnetic_order": "none"}, "notes_on_the_results": {"notes": ["The remaining notes are on the crystal's structure and ground state.", "Without spin–orbit coupling, a wide gap in r²SCAN of an oxide of Bi is typically within about 10% of the measured edge of absorption."], "on_the_method": {"known_error": "We have no test on bands as narrow as its holes', whose masses depend strongly on the functional, and whose real carriers often hop as small polarons."}}, "run_times": {"this_property": ["r²SCAN single point with band energies, 5 runs (14 atoms, 45 k-points): from 7 s (bands at 291 k-points) to 30 s (bands at 320 k-points) on 16 vCPUs, summing to 82 s.", "BoltzTraP2, band interpolation and Boltzmann transport (14 atoms, 8 bands, 578 irreducible k-points): 6 s on 4 vCPUs (Intel Xeon).", "Together these used 22 vCPU-minutes."]}}